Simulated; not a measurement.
{"formula": "MnAuSe2", "space_group": "Ibam", "property": "magnetocrystalline anisotropy and orbital moments", "method": {"name": "r²SCAN with spin–orbit coupling, in the projected form, by second variation, summed by tetrahedra", "program": "dft", "known_error": "On 20 ferromagnetic metals in our tests, given their measured structures and orders, it had the measured easy direction for 16 and the anisotropy constant within a factor of two for 10, but another order can reverse its sign. r²SCAN has no unique form for spins that can tilt. On 60 random magnets with small cells, in the DFT code but with smearing, older PAW data and coarser k-meshes, the spin–orbit part in its multicollinear form, which we trust less, differed from the projected form's by a median of 21%, and had the other sign for 6. In the projected form, second variation came within 10% of self-consistent runs for 56 of the 58 of those that had both."}, "notes": ["With so heavy an element, second variation can be a third off a self-consistent result.", "The anisotropy is for 0 K, and includes the dipolar energy. We haven't tested the orbital moments against measurements.", "The remaining notes are on the crystal's structure and ground state.", "Without a U, r²SCAN+rVV10 can turn an insulating sulfide or selenide with moments into a metal, as r²SCAN did GaV₄S₈ in our tests, though most such metals had no gap in HSE06 either.", "r²SCAN+rVV10 can give a metal moments that are too large, or that the real one lacks, and can choose the wrong order."], "values": {"anisotropy_constant_MJ_per_m3": 2.36, "anisotropy_energy_meV_per_magnetic_atom": 1.4, "easy_axis": "a", "hard_axis": "b", "direction_is_clear_of_the_k_point_error": true, "orbital_moments_μB": {"spins along a": {"Mn": 0.041}, "spins along c": {"Mn": 0.01}}}, "structure": {"cell": {"a": 5.317, "b": 11.344, "c": 6.151}, "sites": [["Mn", "4a", 0, 0, 0.25], ["Au", "4d", 0.5, 0, 0], ["Se", "8j", 0.1606, 0.1473, 0]], "relaxed_in": "r²SCAN+rVV10", "starting_structure": "a calculated one from the Alexandria database"}, "ground_state": {"method": "r²SCAN+rVV10", "program": "dft", "energy_above_hull_meV_per_atom": 79, "magnetic_order": "antiferromagnetic"}, "notes_on_the_results": {"notes": ["In the calculated order, spins are opposed in all of the Mn–Mn pairs at 3.08 Å. The real crystal's pattern can be another.", "Spin–orbit coupling is added to the collinear state by second variation. In r²SCAN the spin moments within atomic spheres are Mn ±3.53 μB.", "The easiest direction is a. Spins along c cost 1.36 meV per magnetic atom more, and along b, the hardest, 1.98. The barrier between the first two is K = 2.36 MJ/m³, to within about 0.07 from the k-points and how they are summed.", "In meV per magnetic atom, the energy along c less that along a is made of +1.28 from spin–orbit coupling in second variation with smearing, +0.01 from removing the smearing and +0.07 from the dipolar fields between the atoms (without a sample's shape). Half the change in each element's spin–orbit energy is Mn +0.36, Au +0.77, Se +0.28. That splits what two elements cause together equally between them, and would add up to the first part if second order were exact.", "Orbital moments are means over a site's atoms, projected on orthogonalised (Löwdin) atomic orbitals, in second variation, and positive where parallel to the atom's spin.", "The dipolar part is summed over the spin density of the run without spin–orbit coupling. It leaves out each atom's field on itself, taking an atom to be all the points that lie nearest to it. With touching spheres as the atoms, it would be +0.08 meV per magnetic atom, in place of +0.07.", "In its projected form, r²SCAN sees the spin density only along the direction that is being tested, so a tilt of the spins away from that direction has no exchange field.", "The finest k-mesh has 864 points. The directions' energies are summed on it by tetrahedra, which have no smearing but converge more slowly with the k-mesh. The density, the spin and orbital moments and the elements' shares have a Gaussian smearing of 0.1 eV. The PAW data and the cutoff, of 528 eV, are the defaults of the DFT code.", "The remaining notes are on the crystal's structure and ground state.", "The crystal's relaxation began in space group C2/c with 8 atoms in the primitive cell, and ended within 0.03 Å of the higher symmetry of space group Ibam."]}, "run_times": {"this_property": ["r²SCAN single point (16 atoms, 108 k-points, spin-polarised): 79 s on 8 vCPUs (Intel Xeon).", "NumPy and SciPy, dipolar sum over the spin density: 16 s on 8 vCPUs (Intel Xeon).", "r²SCAN single point with force-theorem magnetic anisotropy, continued from the converged state (16 atoms, 108 k-points, 864-point k-mesh for the non-self-consistent bands, spin-polarised): 12 min on 8 vCPUs (Intel Xeon).", "Together these used 1.9 vCPU-hours."]}}